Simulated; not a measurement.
{"formula": "Ca2Ag3Al5", "space_group": "Ibam", "property": "orbital make-up of the electronic states", "method": {"name": "r²SCAN, with Löwdin's projections of the states", "program": "our DFT code", "known_error": "In our tests on 61 crystals, our DFT code and VASP agreed within 0.05 eV on a centre and 1 point on a share nine times in ten, but another choice of orbitals often changes a share by 10 to 60% of itself, and typically moves a centre by 0.1 eV, or by 0.3 for an early metal's d and 0.7 for a metal's p."}, "notes": ["Our DFT code projects the states on free atoms' orbitals, made orthogonal by Löwdin's method, and our own script averages over energy, so counts and shares are approximate.", "A shell's centre is the mean energy of the middle 80% of its filled states, over all its element's atoms, and its marks are the means around their 10% and 90% points. Its count includes its share of the bonds, so a formally empty shell has one too.", "Energies are from the Fermi level, and states are counted down to −12 eV, or −17 for Al 3p. A shell may have gaps between its marks, so its centre is a mean and needn't be a level. Weight in a distant band can pull a mark far out, and the centre too.", "Densities of states are of both spins, and are converged to about 5%, except beside narrow peaks and in dips. Those at the Fermi level are averaged over about 0.1 eV, so beside a steep edge they take in its tail.", "The rest of the states lies in shells that aren't named, such as most elements' outer s, or in no orbital, as between the atoms. Most metals' empty p shells aren't projected on, so their neighbours' counts and shares take in part of that weight.", "The empty d shell of Ca is projected on for the shares, and not for the counts.", "The d shell of Ca is wide enough to take in part of the neighbours' states, so its weight at the Fermi level can be too high."], "values": {"filled_shells": {"Ag 4d": {"electrons_per_atom": 9.7, "centre_eV": -5.63, "lower_mark_eV": -6.3, "upper_mark_eV": -4.7}, "Al 3p": {"electrons_per_atom": 2.6, "centre_eV": -2.75, "lower_mark_eV": -6.6, "upper_mark_eV": -0.4}}, "states_at_the_fermi_level_per_eV_per_atom": 0.41, "mean_states_per_eV_per_atom_in_ranges_from_the_fermi_level": {"−1.5 to 0 eV": 0.44, "−0.3 to 0 eV": 0.42, "0 to 0.3 eV": 0.39, "0 to 1.5 eV": 0.3}, "shares_at_the_fermi_level_percent": {"Al 3p": 59, "Ca 3d": 20, "Ag 4d": 5, "the rest": 17}, "states_at_the_fermi_level_per_eV_per_atom_of_its_element": {"Ca 3d": 0.4, "Ag 4d": 0.066, "Al 3p": 0.48}}, "structure": {"cell": {"a": 11.38, "b": 11.997, "c": 6.025}, "sites": [["Ca", "8j", 0.2488, 0.3722, 0], ["Ag", "4a", 0, 0, 0.25], ["Ag", "8j", 0.1392, 0.6227, 0], ["Al", "4b", 0.5, 0, 0.25], ["Al", "8g", 0, 0.253, 0.25], ["Al", "8j", 0.1361, 0.1226, 0]], "relaxed_in": "r²SCAN", "starting_structure": "a calculated one from the Alexandria database"}, "ground_state": {"method": "r²SCAN", "program": "our DFT code", "energy_above_hull_meV_per_atom": 44, "magnetic_order": "none"}, "notes_on_the_results": {"notes": ["Within 1.5 eV of the Fermi level the density of states, per eV and atom and averaged over about 0.1 eV, is highest (0.49) at −0.65 eV. Within 1.5 eV of the Fermi level it is lowest (0.19) at +1.35 eV."]}, "run_times": {"this_property": ["Our DFT code, r²SCAN single point with density of states, 2 runs (20 atoms, 7×7×7 k-mesh, 12×12×12 k-mesh for the density of states): 64 s to 1.8 min each on 16 vCPUs.", "Of these, the runs added for the analysis of the shells (methods run: r²SCAN) used 29 vCPU-minutes.", "Of these, the runs added for the analysis of the Fermi level (methods run: r²SCAN) used 17 vCPU-minutes.", "A calculation may also rest on runs that weren't added for it."]}}